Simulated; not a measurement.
{"formula": "C5H13ClN2O2", "space_group": "P2_1", "property": "band gap under pressure", "method": {"name": "r²SCAN+rVV10, from cells of slightly less and more volume with the shape and atoms relaxed, at 0 K", "program": "dft", "known_error": "In our tests of r²SCAN on nine mostly stiff crystals without moments, the gap's dE/d ln V was on average 1.0 eV from the measured one and its dE/dP 7 meV per GPa, though a soft crystal's error per GPa can be many times that."}, "notes": ["Its molecules, chains or layers are only weakly bound to one another, so the modulus, and any slope per GPa, is rough.", "The remaining notes are on the crystal's structure and ground state.", "In a crystal of molecules, the gap in r²SCAN+rVV10 was typically 35 to 45% narrower than by G₀W₀ in our tests."], "caution": "Some of these results are doubtful; see the notes after them.", "structure": {"cell": {"a": 4.952, "b": 7.889, "c": 9.883, "beta": 96.97}, "sites": [["C", "2a", 0.0234, 0, 0.2423], ["C", "2a", 0.076, 0.2134, 0.5022], ["C", "2a", 0.1374, 0.8447, 0.1794], ["C", "2a", 0.1614, 0.274, 0.366], ["C", "2a", 0.2531, 0.1225, 0.287], ["H", "2a", 0.0082, 0.8394, 0.6933], ["H", "2a", 0.0083, 0.6089, 0.1083], ["H", "2a", 0.079, 0.4618, 0.6707], ["H", "2a", 0.13, 0.5608, 0.8311], ["H", "2a", 0.1647, 0.1834, 0.7667], ["H", "2a", 0.2275, 0.2616, 0.9271], ["H", "2a", 0.2244, 0.8749, 0.086], ["H", "2a", 0.2948, 0.7855, 0.2509], ["H", "2a", 0.3367, 0.5063, 0.4347], ["H", "2a", 0.341, 0.1702, 0.198], ["H", "2a", 0.4165, 0.0575, 0.3516], ["H", "2a", 0.4424, 0.8364, 0.5559], ["H", "2a", 0.4446, 0.4299, 0.2941], ["O", "2a", 0.1755, 0.6925, 0.4936], ["O", "2a", 0.2616, 0.1825, 0.5966], ["N", "2a", 0.0785, 0.2153, 0.8544], ["N", "2a", 0.3917, 0.3953, 0.3888], ["Cl", "2a", 0.403, 0.468, 0.0772]], "relaxed_in": "r²SCAN+rVV10", "starting_structure": "a measured one from the Crystallography Open Database"}, "values": {"gap_slope_with_pressure_meV_per_GPa": -23.8, "gap_slope_with_log_volume_eV": 0.56, "least_direct_gap_slope_with_log_volume_eV": 0.54, "hydrostatic_bulk_modulus_GPa": 23.4}, "ground_state": {"method": "r²SCAN+rVV10", "program": "dft", "energy_above_hull_meV_per_atom": 81, "band_gap_eV": 5.5, "magnetic_order": "none"}, "notes_on_the_results": {"notes": ["With 2% less and more volume (steps of 0.02 in ln V), and the shape and atoms relaxed, the pressure changes by +0.50 and −0.43 GPa, which is a bulk modulus of 23.4 GPa. Each 1% of volume changes a by 0.29%, b by 0.31% and c by 0.38%, and the angles too.", "The r²SCAN+rVV10 gap changes by −12 meV when squeezed and by +11 meV when stretched, so dE/d ln V is 0.56 eV and dE/dP is −23.8 meV per GPa.", "The least direct gap changes by −11 meV when squeezed and by +10 meV when stretched, so its dE/d ln V is 0.54 eV and its dE/dP is −23.0 meV per GPa.", "A slope of under 1 eV in the volume is within the method's error, so even its sign is unsure."]}, "run_times": {"this_property": ["r²SCAN+rVV10 relaxation in a fixed cell, 9 runs (46 atoms, 108 k-points): from 18 s (1 step) to 2.0 min (6 steps) on 16 vCPUs, summing to 6.3 min.", "r²SCAN+rVV10 single point with band energies, 3 runs (46 atoms, 30 k-points): from 13 s (bands at 59 k-points) to 26 s (bands at 48 k-points) on 16 vCPUs, summing to 62 s.", "Together these used 2.0 vCPU-hours."]}}